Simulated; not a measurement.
{"formula": "NiSi2", "space_group": "Fm-3m", "property": "dilute substitutional solute", "of": {"solute": "C", "on_the_site_of": "Si"}, "method": {"name": "r²SCAN supercell, relaxed in a fixed cell and corrected for its strain", "program": "dft", "known_error": "In pure non-magnetic metals, plain r²SCAN missed 22 measured heats of solution by 0.13 eV on average and up to 0.5, 32 changes of volume by 0.6 Å³ and up to 3.8, with transition metals' the worst, and 18 bindings with a vacancy by 0.07 eV and up to 0.2, and all three heats at saturation were 0.3 to 0.7 eV too high; no compound was checked."}, "notes": ["One atom of C took the place of one of Si in a supercell of 48 atoms that repeats every 9.3 Å, and the atoms were relaxed in the fixed cell."], "structure": {"cell": {"a": 5.384}, "sites": [["Ni", "4a", 0, 0, 0], ["Si", "8c", 0.25, 0.25, 0.25]], "relaxed_in": "r²SCAN", "starting_structure": "a measured one from the Crystallography Open Database"}, "values": {"replaces": "Si", "heat_of_solution_from_its_element_eV": 3.74, "chemical_potential_of_the_replaced_atom_for_that_heat_from_its_element_eV": -0.1, "heat_of_solution_at_saturation_eV": 4.23, "change_of_volume_Å3_per_solute_atom": -7.4, "strongest_binding_with_a_neighbouring_vacancy_eV": null, "that_vacancy_is_of": null}, "ground_state": {"method": "r²SCAN", "program": "dft", "energy_above_hull_meV_per_atom": 0, "magnetic_order": "none"}, "notes_on_the_results": {"notes": ["Its heat of solution on Si is 3.74 eV, counted from graphite (space group P6_3/mmc). That is for the growth of the host that favours the solute most, with a chemical potential, counted from the element at 0 K, of −0.10 eV for Si, in equilibrium with solid NiSi from the Materials Project. At saturation the heat on Si is 4.23 eV, with chemical potentials, counted from the elements at 0 K, of −0.50 eV for C and −0.10 eV for Si, in equilibrium with solid SiC from the Materials Project and solid NiSi from the Materials Project. The higher the heat at saturation, the less dissolves there. The other elements' sites weren't calculated, and may be cheaper.", "Relaxing moves the nearest atoms: 4 Ni by 0.01 Å inwards; 6 Si by 0.03 Å inwards. The C stays on the site, and as nearest neighbours has 4 Ni at 2.32 Å and 6 Si at 2.66 Å. By the cell's stress and the host's bulk modulus, each atom of C would shrink the crystal by 7.4 Å³, or 57% of a mean atom's volume. For the fixed cell's strain, 0.03 eV has been taken off its energy there. This state has no moments, and no run started with one on the solute.", "No binding energy with a vacancy is given, since the vacancy's lowest form, alone or beside the solute, isn't settled.", "No site between the atoms was calculated, and C usually prefers one in a metal. The cell was relaxed again after the C had been pushed 0.3 Å off its place, so that no symmetry could hold it. That gained no more than 0.02 eV. A lower form may still have been missed. Zero-point motion and the entropy of vibrations are left out."]}, "run_times": {"this_property": ["Choice of a supercell: 4 s on 16 vCPUs (AMD EPYC).", "r²SCAN single point, 3 runs (3 atoms, 5,488 k-points): 6 to 7 s each on 4 vCPUs, summing to 19 s.", "r²SCAN single point, 2 runs (48 atoms): 21 s (3×3×3 k-mesh, spin-polarised) and 43 s (7×7×7 k-mesh) on 16 vCPUs (AMD EPYC).", "r²SCAN relaxation in a fixed cell, 3 runs (48 atoms, 3×3×3 k-mesh): from 14 s (4 steps) to 1.8 min (5 steps) on 16 vCPUs, summing to 2.3 min.", "Together these used 56 vCPU-minutes.", "Its runs, timed or not, include those on the perfect crystal, but not any shared ones behind its elements' energies and its competing phases."]}}